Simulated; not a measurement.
{"step": "SiI3OC(CH3)(CHC(CH3)(O))* → acac* + SiI3*", "abbreviations": {"acac": "acetylacetonate, C5H7O2"}, "face": "CsCl-type RuSi(110)", "about": "Part of a network of reactions for the thermal atomic layer deposition of RuSi on itself. The slab was cut from the crystal at rev-vdW-DF2's lattice (a = 2.931 Å), and is 6.3 Å thick, with its lowest 50% of atoms held and Ru and Si outermost. In rev-vdW-DF2 it had the lowest surface energy of 8 endings of 5 low-index faces that aren't polar, each in its smallest cell, at chemical potentials midway between those of the film's equilibria with its two neighbouring solids. In rev-vdW-DF2's tests of this slab with Cl, CO and an adatom, a finer k-mesh than the energies' moved an energy of adsorption by up to 0.03 eV (1.5%), a wider cell (where the site was the same) by 0.02 eV (1.1%), and more held layers by 0.04 eV (2.2%), where the percentages are of those energies' mean size. The film is taken to be this form of the crystal, though it may grow in another, or be amorphous.", "method": "Plane-wave PAW DFT in our DFT code. rev-vdW-DF2 made the structures and vibrations, from starts that learned potentials proposed, and r²SCAN+rVV10, optB88-vdW and RPBE are single points on those structures. optB88-vdW is close kin to rev-vdW-DF2, so their agreement shows little, and RPBE has no dispersion, so it binds large fragments too weakly. A star marks what is adsorbed. Each fragment is alone in its cell on a clean face, where a film that grows is crowded and rough. Energies are electronic, with no zero-point energy unless they say so. The slab is Ru56Si56, with its lowest 56 atoms held, in a cell of 1.70 nm² by 25 Å, with a dipole correction. Its k-mesh is 2×2 shifted for structures and 3×3 for energies, which are extrapolated from a Gaussian smearing of 0.2 eV. Each energy had a search for lower electronic states. rev-vdW-DF2's also tested for a magnet, and the other methods have spin only where it found one. Wavenumbers are with the slab held still, so by the reduced mass the stretch of a bond to one of its atoms is too low, by up to about half where that atom is much the lighter. Reactants and products are each at their lowest found, and apart, from runs that aren't among those timed here. For a metal complex that any cycle doses, a whole silane, H2, O2, O3 and N2O, that is only among the forms in which it lands from the gas. Free molecules and solids were relaxed in rev-vdW-DF2 too, in cells and meshes of their own, and each method has one cutoff for them and the slab. Atoms count as bonded within 1.22 times the sum of their covalent radii plus 0.1 Å, and hollows of different stacking aren't told apart.", "search": "The learned potential PET-MAD began 36 scans and 80 guesses with the bonds half made, and refined the lowest. Another learned potential climbed from 32 copies of the lowest tops. DFT tried 3 of the lowest paths, and a lower one may exist. Moves between sites and conformers are taken to be faster than the step. One calculator jumped between all these structures, which is the likely cause of any warning on its trajectory's energy.", "known_errors": ["Against 15 barriers of small molecules on Ru, Rh, Ir and NiAl, derived from measurements (three are those of functionals that match molecular beams, one of them RPBE), the mean absolute error was 0.41 eV (46% of the mean size) in rev-vdW-DF2, 0.50 (55%) in r²SCAN+rVV10, 0.35 (39%) in optB88-vdW and 0.16 (18%) in RPBE. On average rev-vdW-DF2 put the 7 from the gas 0.56 eV (77%) too low, the 5 splittings on the surface 0.29 eV (31%) too low and the 3 recombinations 0.28 eV (22%) too high. In rev-vdW-DF2, 29 differences between them of over 0.2 eV (0.87 on average) were 58% off, and 86% had the right sign. So rev-vdW-DF2 missed our pass mark (0.2 eV and 25%, with differences under 50% off and 85% right in sign). RPBE met it. Trends between faces are barely tested. No measured case had a halogen, a precursor or a large ligand, or was on Mo or a silicide.", "A random 162 steps were searched again on PET-MAD alone, about three times as hard and from another seed. In rev-vdW-DF2 its top was over 0.1 eV lower (about 14% of a typical barrier) in 24, and that much higher in 11. Only 10 of the lower ones were converged saddles that lead to the products, and those were at most 0.5 eV lower.", "As a test of the program alone, VASP made r²SCAN+rVV10 single points on the same structures for 1099 steps of smaller fragments without spin. Its barriers differed from our DFT code's by a mean 0.004 eV (0.6% of their mean size), and by at most 0.03."], "outcome": "On the lowest proposed path DFT couldn't converge this step's saddle, so the barrier is only an estimate, which may be too high or too low. The top is no stationary point: DFT relaxed it with its reacting coordinates held where PET-MAD's path was highest, and with springs on any other bond within the adsorbate that was about to part. ", "reaction_energy_eV": {"rev-vdW-DF2": -1.11, "r²SCAN+rVV10": -1.16, "optB88-vdW": -1.06, "RPBE": -1.42, "range": "0.36 eV, 30% of their mean size (0.10 eV without RPBE)", "signs": "agree"}, "in_rev-vdW-DF2": {"apart": {"SiI3OC(CH3)(CHC(CH3)(O))*": "O to 1 Si; C to 1 Ru (×2); I to 1 Ru (×2)", "acac*": "O to 1 Ru; C to 1 Ru (×2); O to 1 Si", "SiI3*": "I to 1 Ru (×2); Si to 1 Ru"}, "at_the_top": {"bonds_to_the_slab_Å": {"C5–Ru(s)": [2.4], "O6–Si(s)": [1.76], "C7–Ru(s)": [2.31], "C9–Ru(s)": [2.2], "I16–Ru(s)": [2.79], "I17–Ru(s)": [2.81]}, "own_bonds_Å": {"C1–C5": 1.5, "C5–O6": 1.38, "C5–C7": 1.41, "C7–C9": 1.51, "C9–C10": 1.53, "C9–O14": 1.47, "O14–Si15": 1.74, "Si15–I16": 2.62, "Si15–I17": 2.54, "Si15–I18": 2.46}, "bader_charge_e": -0.92, "bader_charges_e": {"C1": 0.04, "C5": 0.43, "O6": -1.3, "C7": -0.1, "C9": 0.28, "C10": 0.03, "O14": -1.29, "Si15": 1.71, "I16": -0.2, "I17": -0.21, "I18": -0.41}, "work_function_eV": {"clean": 5.13, "with_it": 4.52}, "d_band_centre_of_the_bonded_atoms_when_clean_eV": -1.32, "largest_move_of_a_slab_atom_Å": 0.24, "wavenumbers_cm-1": "24 33 41 48 61 68 86 89 98 102 123 133 193 209 234 244 254 279 309 318 334 341 383 416 458 465 536 598 630 724 819 844 903 977 997 1011 1028 1107 1146 1257 1347 1355 1410 1414 1417 1433 1450 2905 2921 2977 2985 3020 3024 3032"}}, "notes": ["SiI3OC(CH3)(CHC(CH3)(O))* is taken as it lands from the gas, with no full bond from its Si to the slab. A form with one may be much lower, and may be the one in which it lands on another face.", "Whatever has over nine atoms other than H is in a wider cell than the rest. Each energy is taken against its own cell's clean slab.", "In RPBE the reactant lies above the free molecule at this structure, so that method's rates here mean little."], "doubts": ["Some of these results are doubtful; see the notes after them."], "notes_on_the_results": {"doubts": ["On PET-MAD the molecule broke as it landed in 26 of 112 tries, so it probably also has a faster way to split than this one."]}, "run_times": ["a search for a fragment's poses with the learned potential PET-MAD (130 atoms): 1,550 s on 16 vCPUs (AMD EPYC).", "a search for a step's saddles with the learned potential PET-MAD (130 atoms): 7,028 s on 16 vCPUs (Intel Xeon).", "rev-vdW-DF2 search for a saddle and its ends in our DFT code, with the learned potential PET-MAD choosing the steps (130 atoms): 4,929 s on 16 vCPUs (AMD EPYC).", "rev-vdW-DF2 relaxation of a slab in our DFT code (112 atoms): 51 s on 16 vCPUs (AMD EPYC).", "rev-vdW-DF2 single point on a slab in our DFT code, with a search for lower electronic states, 3 runs (112 to 130 atoms): 32 to 1,193 s each on 16 vCPUs (AMD EPYC, Intel Xeon).", "r²SCAN+rVV10 single point on a slab in our DFT code, with a search for lower electronic states, 2 runs (112 to 130 atoms): 232 to 246 s each on 16 vCPUs (AMD EPYC).", "optB88-vdW single point on a slab in our DFT code, with a search for lower electronic states, 2 runs (112 to 130 atoms): 64 to 91 s each on 16 vCPUs (AMD EPYC).", "RPBE single point on a slab in our DFT code, with a search for lower electronic states, 2 runs (112 to 130 atoms): 51 to 99 s each on 16 vCPUs (AMD EPYC).", "searches for saddles and their ends with a learned potential, and not DFT (130 atoms): 33 s on one shared H100.", "rev-vdW-DF2 force constants of an adsorbate by finite differences in our DFT code, 3 runs (130 atoms): 1,191 to 1,754 s each on 16 vCPUs (AMD EPYC, Intel Xeon)."]}